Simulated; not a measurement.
{"formula": "Be2SnGeP4", "space_group": "I-4", "property": "point defect", "of": {"defect": "Sb on Ge's site"}, "method": {"name": "r²SCAN supercell at one k-point, searched from several starting structures in PBEsol, corrected for its size, and set against HSE06's band edges", "program": "VASP 6.6.1, with our DFT code for the band edges and the permittivity, and pydefect 0.10.1 for the correction"}, "notes": ["Charges from +1 to −1 were calculated, in a supercell of 48 atoms whose images lie 9.9 Å apart. There, at one mean-value k-point, away from Γ, VASP relaxed ten defect structures with PBEsol, and then, with r²SCAN, the best at each charge that the defect held. A relaxation stops, often at its first step in the second functional, once it is predicted to gain under 4 meV more in the first or 8 meV in the second, and that gain is counted. One that runs out of steps may have up to 50 meV left. The size correction (after Kumagai and Oba) uses a static permittivity of 11.3 to 11.4 by axis.", "The remaining notes are on the crystal's structure and ground state.", "The gap in r²SCAN is typically 20 to 30% too narrow, by our tests."], "caution": "Some of these results are doubtful; see the notes after them.", "values": {"host_band_gap_eV": 1.63, "stable_charges": [1, 0], "further_charges_may_be_stable": true, "transition_levels": [{"charges": "+1/0", "above_valence_band_eV": 1.32, "below_conduction_band_eV": 0.31, "kind": "probably a shallow donor"}], "formation_energy_with_fermi_level_at_valence_band_top_eV": {"+1": 0.36, "0": 1.67}, "formation_energy_with_fermi_level_in_mid_gap_eV": 1.17, "growth_for_these_energies": {"favours_the_defect": "most", "chemical_potentials_from_elements_at_0_K_eV": {"Sb": -0.04, "Ge": -0.16}, "in_equilibrium_with": ["the phases into which the crystal would decompose, in its place", "elemental Sn", "solid BeP₂ from the Materials Project", "solid BeGeP₂ from the Materials Project", "solid SnSb (structure by analogy)"]}, "unpaired_electrons": {"+1": 0, "0": 1}}, "structure": {"cell": {"a": 5.298, "c": 10.646}, "sites": [["Be", "2a", 0, 0, 0], ["Be", "2c", 0, 0.5, 0.25], ["Sn", "2b", 0, 0, 0.5], ["Ge", "2d", 0, 0.5, 0.75], ["P", "8g", 0.2121, 0.235, 0.1302]], "relaxed_in": "r²SCAN", "starting_structure": "a calculated one from the Open Quantum Materials Database"}, "ground_state": {"method": "r²SCAN", "program": "our DFT code", "energy_above_hull_meV_per_atom": 15, "magnetic_order": "none"}, "notes_on_the_results": {"notes": ["Aligned by the mean electrostatic potential, HSE06's valence-band top lies 0.29 eV below r²SCAN's, and its conduction-band bottom 0.16 eV above r²SCAN's, whose gap is 1.18 eV with the supercell's settings. These values leave out spin–orbit coupling, which narrows the ground state's gap by 0.03 eV. Unless it is said below, a deep level stays put while those edges move, so its depth changes by that edge's shift.", "At a charge of 0 the electron has a wide orbital made of the band's own states, so that electron's energy is counted from the conduction-band bottom, and moves with it from r²SCAN to HSE06.", "At a charge of +1, it has 4 P at 2.49 Å, where Ge had 4 P at 2.35 Å. At a charge of 0, with one unpaired electron and 44% of the atoms' spin on one Sb and four P, it has 4 P at 2.52 Å, where Ge had 4 P at 2.35 Å.", "These energies put the crystal 15 meV per atom above its competing phases of other formulas, which is within the functional's error, so it is taken as level with them, which narrows the chemical potentials' range or fixes them.", "The following capture's numbers are only for information, and aren't settled, since a carrier has a wide orbital, which so small a cell confines. At a charge of 0 the defect can capture a hole from the valence-band top, which frees 1.32 eV. The atoms then move, by 0.6 amu^½ Å in mass-weighted distance, and give 0.07 eV to phonons, so the emission peaks at 1.24 eV. Of that relaxation, 0.02 eV is the correction for the cell's size, mostly for the ions' polarisation beyond it. The motion and its forces are only those within the cell. They relax too little within the cell for the phonons' energy to be told from noise, but by a classical estimate the band is 0.14 eV wide at half its height at 300 K. As it came, that energy is 39 meV, for a Huang–Rhys factor of 1.8, which is only for information. The two states' parabolas cross 5.4 eV up, which is the classical barrier to capture without light. Any error in HSE06's gap passes into these energies.", "At a charge of −1 the extra electrons spread widely from each of the search's usual starting structures that settled in PBEsol, whose conduction band lies too low. So three distorted starting structures were relaxed again at a k-point where that band lies 0.57 eV higher. None gave a settled structure with those electrons localised in the gap. A DX centre isn't ruled out.", "These further numbers aren't settled. A state at a charge of −1 isn't counted, since a carrier is too loosely held for this method to be trusted on its energy. If it is counted, then by r²SCAN's own states, at +1, 0 and −1, (0/−1) lies 0.05 eV below the conduction-band bottom. A carrier in a wide orbital is counted from its band edge there, and moves with it from r²SCAN to HSE06. The energy of so spread an electron depends on the cell. At its one k-point, the perfect crystal's lowest empty level lies 0.10 eV above the conduction-band bottom.", "The level (+1/0) is probably shallow, since nearly all of its depth is the correction for the cell's size. Only the nearest neighbours are listed, so longer bonds may be left out."], "on_the_method": {"known_error": "Twenty donors' levels were 0.15 eV from measured ones on average, but the seven deeper than 0.1 eV were 0.4 off and the worst 1.4; formation energies were 0.5 eV off for Schottky and Frenkel pairs, nearly all in halides, and a like calculation of neutral oxygen vacancies was 0.8 eV off."}}, "run_times": {"this_property": ["Our DFT code, r²SCAN single point (8 atoms, 75 k-points): 8 s on 4 vCPUs (Intel Xeon Platinum 8259CL).", "Our DFT code, HSE06 single point with band energies, 2 runs (8 atoms, 5×5×5 k-mesh): 53 s (bands at 1 k-point) and 65 s (bands at 3 k-points) on 16 vCPUs (Intel Xeon).", "Our DFT code, r²SCAN single point with band energies (8 atoms, 128 k-points, bands at 4 k-points): 6 s on 4 vCPUs (AMD EPYC).", "Our DFT code, r²SCAN DFPT Γ-point phonons, permittivity and Born charges with their ground state (8 atoms, 144 k-points, further k-points of its own for the field's response): 26 s on 16 vCPUs (AMD EPYC).", "pydefect, finite-size charge corrections, 13 runs: 2 to 3 s each on 4 vCPUs, summing to 28 s.", "Its runs, timed or not, include those on the perfect crystal, and any on an element, but not those behind its hull of competing phases."]}}